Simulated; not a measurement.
{"formula": "Ag4AuGa4", "space_group": "I4/mmm", "property": "plasma frequency and Fermi velocity", "method": {"name": "r²SCAN", "program": "The DFT code and BoltzTraP2 26.3.1", "known_error": "In our tests on 28 metals, its plasma frequencies missed the measured ones by 13% in the median and were mostly too high, most of all in the magnets Fe and FeSn, at 1.7 and 2.6 times the measured."}, "notes": ["BoltzTraP2 interpolated the bands from 828 irreducible k-points. The sums over the Fermi surface are at 300 K, without spin–orbit coupling. The plasma frequency is Drude's, unscreened. All electrons are taken to have one mean free path λ, which isn't calculated. Correlations that make electrons heavier are left out."], "structure": {"cell": {"a": 8.687, "c": 4.066}, "sites": [["Ag", "8h", 0.3314, 0.3314, 0], ["Au", "2a", 0, 0, 0], ["Ga", "8i", 0.3332, 0, 0]], "relaxed_in": "r²SCAN", "starting_structure": "a calculated one from the Alexandria database"}, "values": {"plasma_frequency_eV": 6.34, "rms_fermi_velocity_1e5_m_per_s": 9.4, "resistivity_times_mean_free_path_1e-16_ohm_m2": 12.1, "lowest_plasma_frequency_eV": 5.91, "highest_plasma_frequency_eV": 7.12, "resistivity_times_mean_free_path_along_best_axis_1e-16_ohm_m2": 10.1, "resistivity_times_mean_free_path_along_worst_axis_1e-16_ohm_m2": 13.4}, "ground_state": {"method": "r²SCAN", "program": "dft", "energy_above_hull_meV_per_atom": 106, "magnetic_order": "none"}, "notes_on_the_results": {"notes": ["The plasma frequency is 5.91 eV in the ab plane and 7.12 along c, with a root mean square of 6.34. On their own k-mesh, these sums have 0.30 states per eV and atom at the Fermi level.", "The resistivity times λ is 13.4 × 10⁻¹⁶ Ω m² in the ab plane and 10.1 along c, with a harmonic mean of 12.1."]}, "run_times": {"this_property": ["r²SCAN single point with band energies (9 atoms, 320 k-points, bands at 78 k-points): 19 s on 4 vCPUs (Intel Xeon).", "r²SCAN single point with band energies, 6 runs (9 atoms, 320 k-points): from 9 s (bands at 150 k-points) to 24 s (bands at 828 k-points) on 16 vCPUs (Intel Xeon), summing to 1.7 min.", "BoltzTraP2, band interpolation and Boltzmann transport, 4 runs (9 atoms, 5 bands): from 7 s (150 irreducible k-points) to 18 s (828 irreducible k-points) on 4 vCPUs (AMD EPYC), summing to 44 s.", "Together these used 32 vCPU-minutes."]}}